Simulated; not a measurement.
{"step": "Mo(OH)* → MoO* + H*", "face": "Mo(110)", "about": "Part of a network of reactions for the thermal atomic layer deposition of Mo on itself. The slab was cut from the crystal at rev-vdW-DF2's lattice (a = 3.149 Å), and is 6.7 Å thick, with its lowest 50% of atoms held. In rev-vdW-DF2's tests of this slab with Cl, CO and an adatom, a finer k-mesh than the energies' moved an energy of adsorption by up to 0.03 eV (1.5%), a wider cell (where the site was the same) by 0.02 eV (0.8%), and more held layers by 0.02 eV (0.9%), where the percentages are of those energies' mean size. ", "method": "Plane-wave PAW DFT in our DFT code. rev-vdW-DF2 made the structures and vibrations, from starts that learned potentials proposed, and r²SCAN+rVV10, optB88-vdW and RPBE are single points on those structures. optB88-vdW is close kin to rev-vdW-DF2, so their agreement shows little, and RPBE has no dispersion, so it binds large fragments too weakly. A star marks what is adsorbed. Each fragment is alone in its cell on a clean face, where a film that grows is crowded and rough. Energies are electronic, with no zero-point energy unless they say so. The slab is Mo64, with its lowest 32 atoms held, in a cell of 1.12 nm² by 25 Å, with a dipole correction. Its k-mesh is 2×2 shifted for structures and 3×3 for energies, which are extrapolated from a Gaussian smearing of 0.2 eV. Each energy had a search for lower electronic states. rev-vdW-DF2's also tested for a magnet, and the other methods have spin only where it found one. Wavenumbers are with the slab held still, so by the reduced mass the stretch of a bond to one of its atoms is too low, by up to about half where that atom is much the lighter. Reactants and products are each at their lowest found, and apart, from runs that aren't among those timed here. Atoms count as bonded within 1.22 times the sum of their covalent radii plus 0.1 Å, and hollows of different stacking aren't told apart.", "search": "The learned potential PET-MAD began 18 scans and 40 guesses with the bonds half made, and refined the lowest, which it also tried at 24 other places. Another learned potential climbed from 32 copies of the lowest tops. DFT tried 2 of the lowest paths, and a lower one may exist. Moves between sites and conformers are taken to be faster than the step. One calculator jumped between all these structures, which is the likely cause of any warning on its trajectory's energy.", "known_errors": ["Against 15 barriers of small molecules on Ru, Rh, Ir and NiAl, derived from measurements (three are those of functionals that match molecular beams, one of them RPBE), the mean absolute error was 0.41 eV (46% of the mean size) in rev-vdW-DF2, 0.50 (55%) in r²SCAN+rVV10, 0.35 (39%) in optB88-vdW and 0.16 (18%) in RPBE. On average rev-vdW-DF2 put the 7 from the gas 0.56 eV (77%) too low, the 5 splittings on the surface 0.29 eV (31%) too low and the 3 recombinations 0.28 eV (22%) too high. In rev-vdW-DF2, 29 differences between them of over 0.2 eV (0.87 on average) were 58% off, and 86% had the right sign. So rev-vdW-DF2 missed our pass mark (0.2 eV and 25%, with differences under 50% off and 85% right in sign). RPBE met it. Trends between faces are barely tested. No measured case had a halogen, a precursor or a large ligand, or was on Mo or a silicide.", "In all 26 whole reactions that were checked against tabulated enthalpies (of metal halides, carbonyls and RuO₄), all four methods put the way from the gaseous precursor to the film too far uphill, by a mean 1.6 to 1.9 eV a molecule (47% to 57% of the mean size). Their spread doesn't show this error, and how it's shared among the steps is unknown.", "A random 162 steps were searched again on PET-MAD alone, about three times as hard and from another seed. In rev-vdW-DF2 its top was over 0.1 eV lower (about 14% of a typical barrier) in 24, and that much higher in 11. Only 10 of the lower ones were converged saddles that lead to the products, and those were at most 0.5 eV lower.", "As a test of the program alone, VASP made r²SCAN+rVV10 single points on the same structures for 1099 steps of smaller fragments without spin. Its barriers differed from our DFT code's by a mean 0.004 eV (0.6% of their mean size), and by at most 0.03."], "outcome": "The top is a saddle that was converged on DFT's forces, with a negative curvature along its mode. DFT relaxations from its two sides gave the structures before and after it. Those could stop at 0.05 eV/Å, so either may be a shelf and no true minimum.", "top_above_the_reactants_eV": {"rev-vdW-DF2": 0.67, "r²SCAN+rVV10": 0.65, "optB88-vdW": 0.72, "RPBE": 0.81, "range": "0.16 eV, 22% of their mean size (0.07 eV without RPBE)"}, "reaction_energy_eV": {"rev-vdW-DF2": -1.02, "r²SCAN+rVV10": -1.16, "optB88-vdW": -1.01, "RPBE": -0.83, "range": "0.33 eV, 33% of their mean size (0.15 eV without RPBE)", "signs": "agree"}, "rates": {"about": "By transition-state theory, at kT/h over the highest in free energy of the top and the two sides, with no tunnelling, diffusion or count of equivalent paths. Where two fragments meet, a constant is per site, and is to be multiplied by both coverages. The adsorbate's atoms vibrate harmonically on a rigid slab, with imaginary modes and those under 50 cm⁻¹ raised to that, which understates the entropy of what is loosely bound.", "°C": [200, 300, 400], "forward": {"rev-vdW-DF2_zero_point_change_to_the_top_eV": -0.17, "rev-vdW-DF2_prefactor_over_the_top_at_300_°C_per_s": "5.7e+12", "log10_rate_constant_per_s": {"rev-vdW-DF2": [7.4, 8.4, 9.1], "r²SCAN+rVV10": [7.7, 8.6, 9.2], "optB88-vdW": [6.9, 7.9, 8.7], "RPBE": [5.9, 7.1, 8.0], "range": [1.8, 1.5, 1.2], "range_without_RPBE": [0.8, 0.7, 0.5]}}, "backward": {"rev-vdW-DF2_zero_point_change_to_the_top_eV": -0.06, "rev-vdW-DF2_prefactor_over_the_top_at_300_°C_per_s": "1.5e+13", "log10_rate_constant_per_s": {"rev-vdW-DF2": [-4.2, -1.1, 1.0], "r²SCAN+rVV10": [-5.5, -2.2, 0.2], "optB88-vdW": [-4.7, -1.5, 0.7], "RPBE": [-3.7, -0.7, 1.4], "range": [1.8, 1.5, 1.2], "range_without_RPBE": [1.3, 1.1, 0.8]}}}, "in_rev-vdW-DF2": {"apart": {"Mo(OH)*": "Mo to 4 Mo; O to 1 Mo", "MoO*": "Mo to 4 Mo; O to 3 Mo", "H*": "H to 3 Mo"}, "along_the_path": {"before": {"eV_against_the_top_on_the_structures_mesh": -0.51, "parting_O2–H3_Å": 0.98, "bonded": "Mo to 3 Mo; O to 2 Mo"}, "top": {"eV_against_the_top_on_the_structures_mesh": 0.0, "parting_O2–H3_Å": 1.2, "bonded": "Mo to 4 Mo; O to 2 Mo; H to 1 Mo"}, "after": {"eV_against_the_top_on_the_structures_mesh": -1.4, "parting_O2–H3_Å": 2.34, "bonded": "Mo to 4 Mo; O to 2 Mo; H to 2 Mo"}}, "at_the_top": {"bonds_to_the_slab_Å": {"Mo1–Mo(s)": [2.37, 2.54, 2.6, 3.17], "O2–Mo(s)": [2.15, 2.25], "H3–Mo(s)": [2.06]}, "own_bonds_Å": {"Mo1–O2": 2.09, "O2–H3": 1.2}, "bader_charge_e": -0.62, "bader_charges_e": {"Mo1": 0.29, "O2": -1.1, "H3": 0.2}, "work_function_eV": {"clean": 4.84, "with_it": 4.54}, "d_band_centre_of_the_bonded_atoms_when_clean_eV": -0.21, "largest_move_of_a_slab_atom_Å": 0.12, "wavenumbers_cm-1": "1285i 84 116 216 244 324 433 673 1174", "structure_Å": "Mo1 0.00 0.00 1.84; O2 -2.08 -0.18 1.73; H3 -3.19 0.23 1.55; Mo(s) -1.28 -1.29 0.07; Mo(s) -2.28 1.36 0.10; Mo(s) 1.42 -1.29 0.08; Mo(s) 0.54 1.37 -0.02"}}, "run_times": ["a search for a fragment's poses with the learned potential PET-MAD (67 atoms): 101 s on 16 vCPUs (AMD EPYC).", "a search for a step's saddles with the learned potential PET-MAD (67 atoms): 379 s on 16 vCPUs (AMD EPYC).", "rev-vdW-DF2 search for a saddle and its ends in our DFT code, with the learned potential PET-MAD choosing the steps (67 atoms): 511 s on 16 vCPUs (AMD EPYC).", "rev-vdW-DF2 relaxation of a slab in our DFT code (64 atoms): 29 s on 16 vCPUs (AMD EPYC).", "rev-vdW-DF2 single point on a slab in our DFT code, with a search for lower electronic states, 3 runs (64 to 67 atoms): 20 to 281 s each on 16 vCPUs (AMD EPYC).", "r²SCAN+rVV10 single point on a slab in our DFT code, with a search for lower electronic states, 2 runs (64 to 67 atoms): 129 to 166 s each on 16 vCPUs (AMD EPYC).", "optB88-vdW single point on a slab in our DFT code, with a search for lower electronic states, 2 runs (64 to 67 atoms): 41 to 51 s each on 16 vCPUs (AMD EPYC).", "RPBE single point on a slab in our DFT code, with a search for lower electronic states, 2 runs (64 to 67 atoms): 29 to 45 s each on 16 vCPUs (AMD EPYC).", "searches for saddles and their ends with a learned potential, and not DFT (67 atoms): 17 s on one shared H100.", "rev-vdW-DF2 force constants of an adsorbate by finite differences in our DFT code (67 atoms): 207 s on 16 vCPUs (AMD EPYC)."]}